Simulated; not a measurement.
{"film": "Mo", "face": "Mo(111)", "precursor": "MoCl4", "co_reactants": ["O2", "H2"], "about": "A calculated cycle of thermal atomic layer deposition (ALD), in growth on one face of the film itself, so it says nothing of nucleation on another material. Its values are calculated, and use a measurement only where they say so. The precursor and the process may never have been tried, and volatility wasn't calculated. * marks an adsorbed species, (g) a gas and (s) a solid. Formulas show which atoms are joined, and no multiple bonds.", "caveat": "In rev-vdW-DF2's tests of this slab with Cl, CO and an adatom, a finer k-mesh than the energies' moved an energy of adsorption by up to 0.03 eV (1.5%), a wider cell (where the site was the same) by 0.010 eV (0.6%), and more held layers by 0.06 eV (3.7%), where the percentages are of those energies' mean size.", "series": ["Thermal ALD on Mo(111) with O2 and then H2, in which the metal's precursor changes", "Thermal ALD on Mo(111) from MoCl4, in which the co-reactant changes", "Thermal ALD from MoCl4 and O2 and then H2, in which the film or its face changes"], "conditions": "MoCl4 at 10 Pa for 2 s, then O2 at 100 Pa for 10 s, then H2 at 100 Pa for 10 s, each followed by 5 s in vacuum. Single MoCl4 units are in equilibrium with larger molecules, which are taken to land as such units with no barrier.", "method": {"slab": "The slab was cut from the crystal at rev-vdW-DF2's lattice (a = 3.149 Å), and is 9.7 Å thick, with its lowest 50% of atoms held. In rev-vdW-DF2 its surface energy is 8% above that of the lowest face that was tried, (110).", "dft": "Plane-wave PAW DFT in our DFT code. Each adsorbed fragment and each step was calculated alone on a slab about 11 to 14 Å wide. Learned potentials proposed poses and paths, and rev-vdW-DF2 gave the structures and the adsorbates' harmonic vibrations. r²SCAN+rVV10, optB88-vdW and RPBE are single points on those. optB88-vdW is close kin to rev-vdW-DF2, so their agreement shows little. RPBE has no dispersion, and can leave a molecule unbound on those structures, which acts as a false barrier to its landing, so its kinetics means little for bulky precursors.", "network": "The steps were listed by rule: the loss of each ligand, the scissions of small fragments, chosen transfers of H and of ligands, and the ways to volatile products. A step outside that list may be faster. A metal complex or silane that any of our cycles doses is taken only in the pose in which it lands, even where a step makes it on the face. Some have a form that is lower by 0.2 to about 2 eV, so such a step can be far too slow.", "rates": "Harmonic transition-state theory, on the adsorbates' own modes less a saddle's lowest, with those under 50 cm⁻¹ raised to that, and ideal gases with their full entropy. There's no tunnelling, and equivalent paths count once. Diffusion and a molecule's landing in its adsorbed state are assumed to have no barrier. An atom joins or leaves a solid, with no barrier, as a bare adatom. On a flat face a lone one usually lies well above the solid, so the last ligand may leave more easily at a real step or island. A metal atom can also do so with one of the face's O, as at a kink, and in a further run with one halogen. Either can give etching, which may or may not be real. Where DFT's layers of a compound film's own elements, or of Al or Zn, gather into islands, atoms also pass straight between those and the solids, which can speed etching as well as growth, though a step's values are a lone adatom's. Other atoms first have to leave theirs.", "simulation": "Our own mean-field rate equations, with 15 sites a nm² and nothing fitted to measurements, ran from the clean face for up to 100 cycles. Residues can go on building up for thousands, so even a growth that isn't marked as still changing may later fall, or stop. By-products never return, one with a metal, Si or B but no C or H leaves no faster than its vapour pressure in that functional allows (where it isn't also a reactant, and the calculated solids and 100 Pa of O2 can make it up; RPBE's is often many powers of ten above the others', and can give false etching), and the face keeps its structure. In a cycle, residues stay on top and block the face, and a solid that their chemical potentials favour is only noted. The precursor was also run by itself, on the steps that all its cycles on this face share, and once more with its metal's carbides, nitrides, oxides and phosphides free to grow and one atomic layer of the film within reach. Any carbon of its own can also become graphite, with no barrier, in a third such run, and in no other. In those three its own O, and its N except on a nitride, are crowded as its other fragments are. No other solid has a surface of its own, so the model can miss the growth of an oxide that ends a real window. The cycles ended sooner only where they repeated exactly, or were very slow to integrate. Any others are marked as still changing if their deposit varied by over 5% plus 0.005 atoms a nm² in the last 30, unless they swing. A swing's mean can depend on the time steps. Bare foreign adatoms that are under 1e-20 a site name no solid, unless the face also holds islands of them, or bare carbon chains.", "crowding": "A fragment's binding weakens as in DFT's layers of it, or of one with the same two or more atoms other than H, and steeply beyond the densest, which a small cell can make too sharp for a large ligand. Any other, and NH3, is raised by the layer's spreading pressure times its van der Waals footprint, and if it's volatile by at most its binding. Any attraction in DFT's layers is left out, unless single atoms gather into islands. A gas with a calculated vapour pressure counts as volatile above 1e-4 Pa, a sharp switch that can itself start or stop the growth. Only this cycle's own layers lend their curves, so another cycle on this face may crowd the same fragment differently. A molecule that may lie on top of the layer takes almost no room, so one that evaporates slowly can pile up past a layer. A metal complex's saddle is raised as its reactants are, and any other by the mean of its two sides. There are no hydrogen bonds between unlike species, so NH3 and H2O are hindered too much. In 5678 of our rev-vdW-DF2 calculations of a fragment or a saddle in a layer of another, made after this rule was chosen, the mean rise was 0.52 eV, and 0.80 eV by this rule, whose mean error was 0.50 eV (77% of the rises' mean size). 40% of those layers were of O, CO, Cl or F, and 75% on pure metals. A full layer can jam, since a step's products need their whole size in it, which can give a false lack of growth. Growth can be very sensitive to those sizes: making one residue 7% smaller cut one cycle's a hundredfold, and giving fragments that differ only in H their own sizes, in place of one, moved some onsets by over 200 K, in several functionals alike. The model also assumes that H crowds only H, that bare metal atoms crowd only each other, that a co-reactant's own O, N, halogen, Si, B, Al or Zn species crowd only each other (but for O beside a halide or oxide precursor), and that all the rest crowd each other. In DFT's layers those groups do crowd each other. The assumption stands in for a real layer's defects and for reactions on top of it, so the groups' amounts can add up to more than a real face holds. One further run has a single group. Here an adsorbed metal atom with two or more O and nothing else is crowded as those O are, since by its footprint it would take the place of a layer of O. DFT's few cells of such oxides among O crowd them less than that, so their escape may be underestimated."}, "checks_against_measurements": ["This model missed our pass mark against published processes (70% of each outcome right, and temperatures within 50 K, better than guessing their median and 75% in order). So did an earlier version, whose cases guided its changes. It ran at its own doses, on flat faces, and is fitted to no case, but wasn't built blind to any. Growth counted, self-limited or not, at any temperature that the paper tried, unless one foreign solid stayed favoured. The figures are rev-vdW-DF2's. Its new cases are too few for a pass. Of 6 processes that grew the metal, it grew it in 3, but all of those are just old cases with one more dose. In 6 that grew an oxide or a nitride, it grew no metal, but nothing else either. For 7 precursors, its temperatures of decomposition were a mean 219 K from the published ones (42% of the absolute temperature; +162 K with its sign), or 120 K (23%; +40 K) if their carbon can become graphite, against 85 K for guessing their median. Many of the published ones are only upper bounds, and one is disputed. On the old cases, which are no test of the changes, it grew the metal in 19 of the 24 that did (RPBE in 4, and rev-vdW-DF2 in 2 if every adsorbate crowds every other), and wrongly in 3 of the 11 that didn't. It was off by 78 K (16%; +58 K) in 18 lowest reported temperatures of growth, against 47 K for guessing, and by 267 K (50%; +255 K) in 8 of decomposition, or 126 K (24%; +37 K) with graphite, against 86 K. Temperatures outside 50 to 650 °C count as those ends, and without graphite 9 of the 15 precursors didn't decompose below 650 °C. Most of the processes that grew the metal burn the ligands of Ru, Rh or Ir, and none confirms the model's growth from a chloride, or of a silicide or an aluminide.", "The model also missed our pass mark on published processes for Co, Cu, Ni, Pt, W and four nitrides, with no silicide or aluminide among them. They were listed beforehand, but the model was then changed after runs on closely related cycles, and a few weren't calculated. In rev-vdW-DF2 it grew the metal in 13 of 15 that did (7 if every adsorbate crowds every other, and 4 in RPBE), though two of those were only a Cu precursor's own decomposition. The count stayed at 13 until more of nitrogen's steps were added, which made it 14, but that came after these results had been seen, so the gain is no test. It grew the metal in just 2 of 12 more that had been set aside as poorer tests. It grew a conducting nitride in 2 of 10 that did, and only from 450 °C. Of 28 that gave an oxide, another nitride or nothing, it wrongly grew the conductor in 11 (4 with that crowding), and nothing in 14. With O₂ or O₃ as the only co-reactant, all 12 processes of Co, Cu, Ni and W really gave oxides, but it gave the metal in 7. It was off by a mean 122 K (23% of the absolute temperature; +89 K with its sign) in 11 lowest reported temperatures of growth, most of all on the nitrides, against 79 K for guessing their median. In 11 temperatures of decomposition, many only bounds and none on Cu or Ni, it was off by 264 K (51%; +264 K), or 135 K (26%; +84 K) with graphite, against 66 K. Those figures count as 650 °C the 2 that didn't grow below that, and the 7 that didn't decompose (1 with graphite).", "Against the tabulated enthalpies of 26 whole reactions of 12 precursors (halides, carbonyls and RuO₄), for each molecule of precursor, the mean absolute error was 1.57 eV (47% of the mean size) in rev-vdW-DF2, 1.59 (47%) in r²SCAN+rVV10, 1.94 (57%) in optB88-vdW and 1.76 (52%) in RPBE. Every one was too far uphill in every method, so the methods' spread doesn't show this error. VASP repeated three of them in all but RPBE, and was a further 0.05 to 0.36 eV uphill (2% to 13% of the error). In rev-vdW-DF2, 93 differences between them of over 0.3 eV (5.1 on average) were 15% off, and 95% had the right sign. So rev-vdW-DF2 missed our pass mark (0.5 eV and 15%). For 3 that burn two precursors' ligands, the mean absolute error was 5.53 eV (8.9% of the mean size) in rev-vdW-DF2, 4.46 (7.1%) in r²SCAN+rVV10, 5.67 (9.1%) in optB88-vdW and 4.88 (7.8%) in RPBE. So rev-vdW-DF2 missed our pass mark (the same).", "Against 15 barriers of small molecules on Ru, Rh, Ir and NiAl, derived from measurements (three are those of functionals that match molecular beams, one of them RPBE), the mean absolute error was 0.41 eV (46% of the mean size) in rev-vdW-DF2, 0.50 (55%) in r²SCAN+rVV10, 0.35 (39%) in optB88-vdW and 0.16 (18%) in RPBE. On average rev-vdW-DF2 put the 7 from the gas 0.56 eV (77%) too low, the 5 splittings on the surface 0.29 eV (31%) too low and the 3 recombinations 0.28 eV (22%) too high. In rev-vdW-DF2, 29 differences between them of over 0.2 eV (0.87 on average) were 58% off, and 86% had the right sign. So rev-vdW-DF2 missed our pass mark (0.2 eV and 25%, with differences under 50% off and 85% right in sign). RPBE met it. Trends between faces are barely tested. No measured case had a halogen, a precursor or a large ligand, or was on Mo or a silicide.", "Against 9 binding energies of H, O and small molecules on Ru, Rh and Ir, derived from measurements, the mean absolute error was 0.33 eV (29% of the mean size) in rev-vdW-DF2, 0.49 (43%) in r²SCAN+rVV10, 0.33 (29%) in optB88-vdW and 0.29 (25%) in RPBE. In rev-vdW-DF2, all of them were too strong. RPBE's error is mostly that of NH₃ and two alkanes, which it binds too weakly or not at all. In rev-vdW-DF2, 7 differences between them of over 0.2 eV (0.61 on average) were 25% off, and 100% had the right sign. So rev-vdW-DF2 missed our pass mark (0.2 eV and 25%, with differences under 50% off and 85% right in sign). Trends between faces are barely tested. No measured case had a halogen, a precursor or a large ligand, or was on Mo or a compound."], "this_network": {"fragments": 23, "steps": {"with a saddle": 20, "with no saddle on their lowest proposed path": 2, "with an estimated top": 3, "dropped, since a fragment of theirs falls apart by itself": 6, "left out for want of a value": 1}, "layers": 4, "left_out": ["H2* + Cl* → HCl* + H*"]}, "how_steps_are_given": "Each functional's list is the reaction energy and the barrier (electronic, in eV), and log10 of the rate constant per second at 200, 300 and 400 °C. All are for the bare face, and count from reactants that lie apart, so crowding changes them. A rate is the constant times each reactant's coverage, and a landing's is for one site at its dose's pressure. The bonds and the prefactor are rev-vdW-DF2's, and the prefactor goes with the electronic barrier at 300 °C. The lists of fastest steps rank only scissions, chosen transfers and desorption, and not additions or most other reverse steps, which may be faster.", "cycle": {"simulation": "rev-vdW-DF2's at 400 °C", "outcome": "etching", "route": "A closed route for one unit of film, which doesn't run at any useful rate. It's pieced together from the commonest steps in any of that simulation's cycles, with a preference for taking up a co-reactant and for ordinary by-products. On balance this route takes up no O2.", "net": {"reaction": "MoCl4(g) + 2 H2(g) → Mo(s) + 4 HCl(g)", "electronic energy, and free energy at 200, 300 and 400 °C with each gas at 1 bar, in eV": {"rev-vdW-DF2": [0.47, -0.11, -0.23, -0.35], "r²SCAN+rVV10": [0.83, 0.26, 0.14, 0.01], "optB88-vdW": [0.8, 0.23, 0.1, -0.02], "RPBE": [0.69, 0.12, 0.0, -0.13]}, "agreement": "The functionals disagree on the sign at 300 °C, where they differ by up to 0.37 eV, or 315% of its mean size.", "by_other_methods": {"about": "Enthalpy at 298 K, partly from measurement. The gases and the solid's free atoms are in each method, in Gaussians, with rev-vdW-DF2's vibrations. The atoms condense by their elements' measured enthalpies of sublimation (CRC Handbook, 2000), and a compound forms from its elements in rev-vdW-DF2. It has no spin–orbit coupling, whose lowering of a heavy atom would put deposition further downhill. No rate or simulation uses it. Against the tabulated enthalpies of 12 reductions of gaseous halides and oxides by H₂, the mean absolute error was 0.46 eV (20% of the mean size) in ωB97M-V, 0.55 (23%) in ωB97M(2) and 0.35 (15%) in CCSD(T). So ωB97M-V missed our pass mark (0.5 eV and 15%). On the 26 reactions by which the slabs' methods were checked, the mean absolute error was 0.72 eV (21% of the mean size) in ωB97M-V, 0.85 (25%) in ωB97M(2) and 0.32 (9.4%) in CCSD(T). On the 3 that burn ligands, the mean absolute error was 1.68 eV (2.7% of the mean size) in ωB97M-V, 1.68 (2.7%) in ωB97M(2) and 0.32 (2.1%) in CCSD(T) (on the 1 that gave a value). No scored case had Rh or Ir.", "enthalpy_at_25_°C_eV": {"CCSD(T)": -0.63, "ωB97M-V": -0.59, "ωB97M(2)": -0.36}}}, "doses": [{"dose": "MoCl4", "sum": "MoCl4(g) + 4 H* → Mo(s) + 4 HCl(g)", "steps": [{"step": "MoCl4(g) → MoCl4*", "rev-vdW-DF2": [-5.66, 0.0, 3.7, 3.7, 3.6], "r²SCAN+rVV10": [-5.83, 0.0, 3.7, 3.7, 3.6], "optB88-vdW": [-5.66, 0.0, 3.7, 3.7, 3.6], "RPBE": [-3.8, 0.0, 3.7, 3.7, 3.6]}, {"step": "MoCl4* → MoCl2* + 2 Cl*, with no saddle by assumption", "note": "Many starts of MoCl4* fell apart as they relaxed on the learned potential PET-MAD, so the simulation lets it split and rejoin with no saddle, beside any path that has one. DFT didn't test that.", "reaction_energy_eV": {"rev-vdW-DF2": -2.3, "r²SCAN+rVV10": -2.51, "optB88-vdW": -2.18, "RPBE": -2.43}}, {"step": "MoCl2* → MoCl* + Cl*", "rev-vdW-DF2": [-0.03, 0.23, 10.2, 10.7, 11.0], "r²SCAN+rVV10": [-0.07, 0.24, 10.1, 10.6, 10.9], "optB88-vdW": [-0.03, 0.24, 10.2, 10.6, 10.9], "RPBE": [0.03, 0.34, 9.1, 9.7, 10.2], "bonds_at_the_saddle": "Mo–Cl 3.09 Å", "log10_prefactor": 12.7}, {"step": "MoCl* → Mo* + Cl*", "rev-vdW-DF2": [0.15, 0.39, 8.5, 9.2, 9.7], "r²SCAN+rVV10": [0.15, 0.41, 8.2, 9.0, 9.5], "optB88-vdW": [0.14, 0.39, 8.5, 9.2, 9.7], "RPBE": [0.24, 0.52, 7.1, 8.1, 8.7], "bonds_at_the_saddle": "Mo–Cl 3.20 Å", "log10_prefactor": 12.6}, {"step": "Cl* + H* → HCl(g)", "times": "4", "note": "No minimum was found for HCl*, whose pieces stand for it.", "rev-vdW-DF2": [2.69, 2.69, -13.6, -8.6, -5.2], "r²SCAN+rVV10": [3.01, 3.01, -17.0, -11.4, -7.6], "optB88-vdW": [2.73, 2.73, -14.0, -9.0, -5.5], "RPBE": [2.17, 2.17, -8.0, -4.0, -1.3], "log10_prefactor": 15.0}, {"step": "Mo* → Mo(s)", "reaction_energy_eV": {"rev-vdW-DF2": -0.21, "r²SCAN+rVV10": -0.24, "optB88-vdW": -0.19, "RPBE": -0.17}}]}, {"dose": "H2", "sum": "2 H2(g) → 4 H*", "steps": [{"step": "H2(g) → H2*", "times": "2", "rev-vdW-DF2": [-0.22, 0.0, 5.8, 5.7, 5.7], "r²SCAN+rVV10": [-0.3, 0.0, 5.8, 5.7, 5.7], "optB88-vdW": [-0.19, 0.0, 5.8, 5.7, 5.6], "RPBE": [-0.03, 0.0, 4.2, 4.3, 4.4]}, {"step": "H2* → 2 H*", "times": "2", "rev-vdW-DF2": [-0.9, 0.1, 12.6, 12.6, 12.7], "r²SCAN+rVV10": [-1.05, 0.07, 12.9, 12.9, 12.9], "optB88-vdW": [-0.91, 0.12, 12.4, 12.5, 12.5], "RPBE": [-0.9, 0.1, 12.6, 12.6, 12.7], "bonds_at_the_saddle": "H–H 1.21 Å", "log10_prefactor": 13.5}]}]}, "competing_reactions": {"fastest_steps_of_each_reactant_and_ligand": {"MoCl4*": [{"step": "MoCl4* → MoCl2* + 2 Cl*, with no saddle by assumption", "values": "as above"}, {"step": "MoCl4* → MoCl3* + Cl*", "note": "In DFT further bonds parted beyond its top.", "rev-vdW-DF2": [-2.11, 0.07, 11.5, 11.7, 11.7], "r²SCAN+rVV10": [-2.27, 0.06, 11.6, 11.7, 11.8], "optB88-vdW": [-2.0, 0.1, 11.2, 11.4, 11.5], "RPBE": [-2.28, 0.11, 11.1, 11.3, 11.4], "bonds_at_the_saddle": "Mo–Cl 2.63 Å", "log10_prefactor": 12.3}, {"step": "MoCl4* → MoCl4(g)", "rev-vdW-DF2": [5.66, 5.66, -41.3, -31.0, -23.8], "r²SCAN+rVV10": [5.83, 5.83, -43.1, -32.5, -25.1], "optB88-vdW": [5.66, 5.66, -41.3, -31.0, -23.8], "RPBE": [3.8, 3.8, -21.5, -14.7, -9.9], "log10_prefactor": 18.7}], "H2*": [{"step": "H2* → H2(g)", "rev-vdW-DF2": [0.22, 0.22, 12.4, 12.7, 12.9], "r²SCAN+rVV10": [0.3, 0.3, 11.6, 12.0, 12.3], "optB88-vdW": [0.19, 0.19, 12.8, 13.0, 13.1], "RPBE": [0.03, 0.03, 13.0, 13.1, 13.1], "log10_prefactor": 14.7}, {"step": "H2* → 2 H*", "values": "as above"}]}, "the_precursor_alone": {"about": "One dose and purge of the precursor on the clean face at 400 °C, in rev-vdW-DF2's simulation.", "gases_given_off_less_taken_up_per_nm2": {"MoCl4(g)": -2.5}, "left_on_each_nm2": {"MoCl3*": 3.1, "Mo*": 0.97, "Cl*": 0.58}, "one_of_its_routes": "1/3 Mo(s) + MoCl4(g) → 4/3 MoCl3*", "steps": [{"step": "MoCl4(g) → MoCl4*", "values": "as above"}, {"step": "MoCl4* → MoCl2* + 2 Cl*, with no saddle by assumption", "values": "as above"}, {"step": "MoCl2* + Cl* → MoCl3*", "times": "4/3", "rev-vdW-DF2": [0.18, 0.43, 7.7, 8.5, 9.1], "r²SCAN+rVV10": [0.24, 0.51, 6.8, 7.8, 8.4], "optB88-vdW": [0.18, 0.4, 8.1, 8.8, 9.3], "RPBE": [0.14, 0.32, 8.9, 9.5, 9.9], "bonds_at_the_saddle": "Mo–Cl 3.53 Å", "log10_prefactor": 12.3}, {"step": "Mo(s) → Mo*", "times": "1/3", "reaction_energy_eV": {"rev-vdW-DF2": 0.21, "r²SCAN+rVV10": 0.24, "optB88-vdW": 0.19, "RPBE": 0.17}}, {"step": "Mo* + Cl* → MoCl*", "times": "1/3", "rev-vdW-DF2": [-0.15, 0.24, 9.7, 10.1, 10.4], "r²SCAN+rVV10": [-0.15, 0.26, 9.4, 9.9, 10.3], "optB88-vdW": [-0.14, 0.25, 9.5, 10.0, 10.3], "RPBE": [-0.24, 0.27, 9.3, 9.8, 10.2], "bonds_at_the_saddle": "Mo–Cl 3.20 Å", "log10_prefactor": 12.2}, {"step": "MoCl* + Cl* → MoCl2*", "times": "1/3", "rev-vdW-DF2": [0.03, 0.26, 9.4, 9.9, 10.3], "r²SCAN+rVV10": [0.07, 0.3, 9.0, 9.5, 9.9], "optB88-vdW": [0.03, 0.27, 9.3, 9.8, 10.2], "RPBE": [-0.03, 0.3, 9.0, 9.5, 9.9], "bonds_at_the_saddle": "Mo–Cl 3.09 Å", "log10_prefactor": 12.2}]}, "by_thermodynamics": {"about": "Each reactant's most favourable overall reaction by itself or with the film, whatever its rate, among the calculated solids and this network's gases, by rev-vdW-DF2's free energy at 300 °C.", "MoCl4": {"reaction": "Mo(s) + MoCl4(g) → 2 MoCl2(s)", "electronic energy, and free energy at 200, 300 and 400 °C with each gas at 1 bar, in eV": {"rev-vdW-DF2": [-2.56, -1.34, -1.11, -0.87], "r²SCAN+rVV10": [-2.52, -1.3, -1.07, -0.83], "optB88-vdW": [-2.7, -1.48, -1.25, -1.01], "RPBE": [-1.09, 0.12, 0.36, 0.59]}, "agreement": "The functionals disagree on the sign at 300 °C, where they differ by up to 1.61 eV, or 170% of its mean size."}, "O2": {"reaction": "Mo(s) + O2(g) → MoO2(s)", "electronic energy, and free energy at 200, 300 and 400 °C with each gas at 1 bar, in eV": {"rev-vdW-DF2": [-6.27, -5.32, -5.13, -4.94], "r²SCAN+rVV10": [-6.48, -5.53, -5.34, -5.15], "optB88-vdW": [-6.56, -5.61, -5.42, -5.23], "RPBE": [-5.19, -4.23, -4.04, -3.86]}, "agreement": "The functionals agree on the sign at 300 °C, where they differ by up to 1.38 eV, or 28% of its mean size."}, "H2": "none"}, "decomposition_in_the_gas": {"method": "Single points in Gaussian bases in our DFT code, on PBE0-D3(BJ) structures, for the single steps that a search with the learned potential OrbMol-v2 found likeliest. Saddles have transition-state theory's rates, and bonds that break without one a ceiling, from rejoining at every collision. The rates are for 10 Pa of the vapour in 100 Pa of N2, and are forward ones alone, so less is lost where the products rejoin. Surfaces, chains and routes of several steps aren't counted, and can be far faster. Against 5 measured rates of silanes' and aluminium alkyls' eliminations at high pressure, the rates were off by a mean factor of 18.1 in ωB97M-V, 19.8 in PBE0-D3(BJ) and 86.0 in r²SCAN-D4. As free-energy barriers, in ωB97M-V, 8 differences between them of over 0.2 eV (0.68 on average) were 29% off, and 100% had the right sign. So ωB97M-V missed our pass mark (tenfold, with differences under 50% off and 85% right in sign). No transition metal's rate was checked, nor the slowing at low pressure. These rates aren't in the simulation.", "MoCl4": {"fastest_at_400_°C": "MoCl4 → MoCl3 + Cl", "log10 of a ceiling on the calculated channels' forward rate per second at 200, 300 and 400 °C": {"ωB97M-V": [-19.1, -13.3, -9.4], "PBE0-D3(BJ)": [-20.2, -14.2, -10.2], "r²SCAN-D4": [-22.6, -16.1, -11.7], "ωB97M(2)": [-20.0, -14.1, -10.0], "CCSD(T)": [-18.8, -13.1, -9.2]}}, "O2": {"fastest_at_400_°C": "O2 → 2 O", "log10 of a ceiling on the calculated channels' forward rate per second at 200, 300 and 400 °C": {"ωB97M-V": [-48.3, -38.7, -32.0], "PBE0-D3(BJ)": [-49.1, -39.4, -32.5], "r²SCAN-D4": [-51.4, -41.2, -34.1], "ωB97M(2)": [-47.9, -38.4, -31.7], "CCSD(T)": [-45.8, -36.6, -30.2]}}, "H2": {"fastest_at_400_°C": "H2 → 2 H", "log10 of a ceiling on the calculated channels' forward rate per second at 200, 300 and 400 °C": {"ωB97M-V": [-39.8, -31.6, -25.8], "PBE0-D3(BJ)": [-38.0, -30.1, -24.5], "r²SCAN-D4": [-39.4, -31.3, -25.6], "ωB97M(2)": [-39.8, -31.6, -25.8], "CCSD(T)": [-40.2, -31.9, -26.1]}}}}, "simulated_growth": {"about": "Simulated every 25 °C. Growth is the metal's atoms a nm² in the last cycle, and counts from 0.15. It's unlimited, as in chemical vapour deposition, if it's over 30 or if a dose of the precursor by itself still deposits over a quarter as much after 200 to 1,900 s of it, on the shared steps, which lack any traps or routes that this cycle's add. That deposit may then still be changing, by tenfold or more. What one reactant deposits otherwise is named at about that share, and etching is a net loss of the metal. Such rates assume an endless supply of gas. Self-limited growth needn't be saturated, since the cycle may clear the residues that stop a reactant by itself. A window is where growth is self-limited, the metal's share of the deposit is within 9 at.% of the film's, the precursor doesn't go on depositing with its residues, and no foreign solid is named. One is named only if it's favoured at the end of every dose (in unlimited growth, of the precursor's), among the elements and the incomplete set of compounds, nearly all binary, that were calculated. The face also has to hold over one atom a nm² of each of its foreign elements, even if only in whole ligands, so a solid may be favoured within a window too. Of several, the one that gains most for each of its atoms is named, though another may be more stable. All four functionals put every checked deposition from a halide, a carbonyl or RuO4 too far uphill, by about half of its enthalpy's mean size, so a lack of growth, or etching, may be false even where they agree.", "doubt": "MoCl3 or MoO3 leaves as fast as its vapour pressure in the model allows at 325 and 650 °C in rev-vdW-DF2; 350 to 375 °C in r²SCAN+rVV10; 300 to 375 °C in RPBE. That rate is an upper bound, and the pressure can be several powers of ten off, so any etching, onset or end of growth there is unsure. At 325 °C in RPBE the cycles don't settle, but swing, and their mean is given. Such swings need the model's uniform layer, and may not be real. Near or below the simulated amounts of O*, DFT's layers rebuild the face or react, so their saturation is unsure, and a real face may go on reacting.", "rev-vdW-DF2": {"outcomes": {"50 to 275 °C": "no growth of Mo, with solid MoO2 favoured", "300 to 650 °C": "etching"}, "°C": [100, 150, 200, 250, 300, 350, 400], "Mo in a cycle": [0, 0, 0, 0, -1.9, -3.5, -3.5], "Mo from the precursor alone": [0, 0, 0, -0.037, 0, 0, 0], "at_275_°C_where_the_cycles_give_no_growth": {"left_on_each_nm2": {"O*": 24, "Mo*": 0.43}}}, "r²SCAN+rVV10": {"outcomes": {"50 to 325 °C": "no growth of Mo, with solid MoO2 favoured", "350 to 650 °C": "etching"}, "°C": [100, 150, 200, 250, 300, 350, 400], "Mo in a cycle": [0, 0, 0, 0, 0, -3.2, -3.7], "Mo from the precursor alone": [0, 0, 0, -0.0061, -0.23, -0.005, -0.021], "at_325_°C_where_the_cycles_give_no_growth": {"left_on_each_nm2": {"O*": 24, "Mo*": 0.33}}}, "optB88-vdW": {"outcomes": {"50 to 325 °C": "no growth of Mo, with solid MoO2 favoured", "350 to 650 °C": "etching"}, "°C": [100, 150, 200, 250, 300, 350, 400], "Mo in a cycle": [0, 0, 0, 0, 0, -4.7, -4.4], "Mo from the precursor alone": [0, 0, 0, -0.079, -0.026, 0, -0.013], "at_325_°C_where_the_cycles_give_no_growth": {"left_on_each_nm2": {"O*": 24, "Mo*": 0.81}}}, "RPBE": {"outcomes": {"50 to 300 °C": "no growth of Mo, with solid Mo4O11 favoured", "325 to 400 °C": "etching, with solid Mo4O11 favoured", "425 to 650 °C": "etching"}, "°C": [100, 150, 200, 250, 300, 350, 400], "Mo in a cycle": [0, 0, 0, 0, -0.1, -3.1, -6.5], "Mo from the precursor alone": [0, -0.092, 0, 0, -0.077, -0.53, -2.3], "where_the_layer_swings_from_cycle_to_cycle_so_that_the_last_ones'_mean_is_given": "325 °C", "at_300_°C_where_the_cycles_give_no_growth": {"left_on_each_nm2": {"O*": 11, "MoO3*": 3.3, "Mo*": 1.1}}}, "rev-vdW-DF2, if every adsorbate crowds every other": {"50 to 625 °C": "no growth of Mo, with solid MoO2 favoured", "650 °C": "etching"}, "rev-vdW-DF2, if a metal atom can join or leave the film with one halogen, as at a kink": {"50 to 225 °C": "no growth of Mo, with solid MoO2 favoured", "250 to 650 °C": "etching"}}, "one_simulated_cycle": {"about": "Cycle 3 of rev-vdW-DF2's simulation at 400 °C, on each nm². Only the largest amounts are given.", "doses": [{"dose": "MoCl4", "gases_given_off_less_taken_up": {"MoO2Cl2(g)": 5.7, "MoCl4(g)": -5.4, "MoCl3(g)": 0.051, "MoOCl2(g)": 0.011}, "left_after_its_purge": {"MoCl3*": 3.1, "Mo*": 0.97, "Cl*": 0.58}}, {"dose": "O2", "gases_given_off_less_taken_up": {"O2(g)": -13, "MoCl4(g)": 1.4, "MoCl3(g)": 0.92, "MoO2Cl2(g)": 0.8}, "left_after_its_purge": {"O*": 24, "Mo*": 0.97}}, {"dose": "H2", "gases_given_off_less_taken_up": {"H2(g)": -12, "H2O(g)": 12}, "left_after_its_purge": {"MoO2*": 3.2, "O*": 1.6, "MoO3*": 1.2, "Mo*": 0.97}}]}, "simulated_window_up_to_400_°C": {"rev-vdW-DF2": "none", "r²SCAN+rVV10": "none", "optB88-vdW": "none", "RPBE": "none", "agreement": "No functional has one.", "rev-vdW-DF2, if every adsorbate crowds every other": "none", "rev-vdW-DF2, if the steps whose tops weren't found have no barrier": "none", "rev-vdW-DF2, if a metal atom can join or leave the film with one halogen, as at a kink": "none"}}